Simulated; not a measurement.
{"formula": "FrAlP2S7", "space_group": "C2", "property": "spin–orbit splittings at the band edges", "method": {"name": "r²SCAN with spin–orbit coupling", "program": "dft", "known_error": "In our tests on 11 semiconductors with no atom heavier than tellurium, r²SCAN's split-off energies were typically 5% under the measured ones (in Carrier and Wei, arXiv:cond-mat/0403409), while its gaps are usually too narrow, and its spin splittings have had only one test against measurement (Sakano et al., arXiv:1205.3005)."}, "notes": ["The bands, and so the gap, were made self-consistent with spin–orbit coupling, with no atom moved.", "Coordinates of k are in the reciprocal axes of the conventional cell.", "The remaining notes are on the crystal's structure and ground state.", "Nearly all the compounds of Fr from which the hull is built are copies of like elements' compounds, so a missing competing phase is likelier than usual.", "The gap in r²SCAN+rVV10 is typically 20 to 30% too narrow, by our tests."], "structure": {"cell": {"a": 8.601, "b": 9.525, "c": 6.883, "beta": 97.34}, "sites": [["Fr", "2a", 0, 0, 0], ["Al", "2b", 0, 0.5861, 0.5], ["P", "4c", 0.2001, 0.2359, 0.5721], ["S", "2b", 0, 0.1024, 0.5], ["S", "4c", 0.1377, 0.4093, 0.7118], ["S", "4c", 0.1591, 0.6132, 0.2391], ["S", "4c", 0.1845, 0.758, 0.6637]], "relaxed_in": "r²SCAN+rVV10", "starting_structure": "a guess, made by putting other elements into a known structure and scaling its cell"}, "values": {"r²SCAN_gap_without_the_coupling_eV": 2.96, "r²SCAN_gap_with_the_coupling_eV": 2.95, "valence_top_at": "near k = (0, 0.08, 0)", "conduction_bottom_at": "near k = (0.23, 0.54, −0.25)", "valence_spin_splitting_meV": 5, "valence_spin_splitting_coefficient_α_eV_Å": 0.09, "conduction_spin_splitting_meV": 8}, "ground_state": {"method": "r²SCAN+rVV10", "program": "dft", "energy_above_hull_meV_per_atom": 0, "magnetic_order": "none"}, "notes_on_the_results": {"notes": ["Without the coupling, neither edge is a threefold level that lies clear of the other bands, so no split-off energy is given.", "Spins at the valence edge: the band's two branches lie 5.4 meV apart. The edge lies 0.055 Å⁻¹ from Γ, where time reversal makes them meet, and 1.8 meV higher than the band there. Near Γ they part by 2αk, with a linear coefficient α of 0.09 eV Å roughly along [0 0 1], 0.05 along [0 1 0], and next to nothing at right angles to both. The spins mix Rashba's pattern with a radial one. Their component along any one axis makes up at most 75% of their squared length, with each direction of k weighted by its splitting squared. Rashba's pattern makes up 40% of the spins' squared length, with the same weights.", "Spins at the conduction edge: the band's two branches lie 7.8 meV apart. The edge is a valley away from the k-points at which time reversal makes them meet, so it has no linear coefficient. Of such points the band comes nearest to the edge at Γ, 27 meV higher, near which its branches part by 2αk, with α of 0.06 eV Å across [0 1 0] and next to nothing along it."]}, "run_times": {"this_property": ["r²SCAN single point, 2 runs (11 atoms): 20 s (36 k-points) and 49 s (150 k-points) on 4 vCPUs (Intel Xeon).", "r²SCAN single point with band energies (11 atoms, 36 k-points, bands at 84 k-points): 15 s on 16 vCPUs (Intel Xeon).", "r²SCAN single point with band energies, 2 runs (11 atoms, 36 k-points): 14 s (bands at 21 k-points) and 14 s (bands at 15 k-points) on 4 vCPUs (AMD EPYC).", "r²SCAN+SOC single point with band energies (11 atoms, 36 k-points, with a search for the band edges over many further k-points): 5.2 min on 16 vCPUs (Intel Xeon).", "Together these used 94 vCPU-minutes."]}}